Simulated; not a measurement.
{"formula": "GeAs4Se7", "space_group": "P-3m1", "property": "point defect", "of": {"defect": "As vacancy", "site": ["As", "2d", "1/3", "2/3", 0.1562]}, "method": {"name": "r²SCAN+rVV10 supercell at one k-point, searched from several starting structures in PBEsol, corrected for its size, and set against HSE06's band edges", "program": "VASP 6.6.1, with our DFT code for the band edges and the permittivity, and pydefect 0.10.1 for the correction"}, "notes": ["At a charge of −1 or above, the vacancy's holes can bond the anions around it in many ways. So further starting structures brought those anions together, or moved one towards the empty site. The most promising new structures, if any, were also relaxed in r²SCAN+rVV10, and count where it finds them clearly lower. A still lower one isn't ruled out.", "Only the nearest neighbours are listed, so longer bonds may be left out."], "caution": "Some of these results are doubtful; see the notes after them.", "structure": {"cell": {"a": 3.799, "c": 21.958}, "sites": [["Ge", "1a", 0, 0, 0], ["As", "2d", "1/3", "2/3", 0.1562], ["As", "2d", "1/3", "2/3", 0.4207], ["Se", "1b", 0, 0, 0.5], ["Se", "2c", 0, 0, 0.2211], ["Se", "2d", "1/3", "2/3", 0.6451], ["Se", "2d", "1/3", "2/3", 0.9245]], "relaxed_in": "r²SCAN+rVV10", "starting_structure": "a calculated one from the Alexandria database"}, "values": {"host_band_gap_eV": 0.74, "stable_charges": [0, -1, -2, -3], "transition_levels": [{"charges": "0/-1", "above_valence_band_eV": 0.0, "below_conduction_band_eV": 0.73, "kind": "shallow acceptor"}, {"charges": "-1/-2", "above_valence_band_eV": 0.0, "below_conduction_band_eV": 0.73, "kind": "shallow acceptor"}, {"charges": "-2/-3", "above_valence_band_eV": 0.01, "below_conduction_band_eV": 0.73, "kind": "shallow acceptor"}], "formation_energy_with_fermi_level_at_valence_band_top_eV": {"+1": 0.59, "0": 0.17, "-1": 0.17, "-2": 0.17, "-3": 0.18}, "formation_energy_with_fermi_level_in_mid_gap_eV": -0.92, "growth_for_these_energies": {"favours_the_defect": "most", "chemical_potentials_from_elements_at_0_K_eV": {"As": 0.0}, "in_equilibrium_with": ["the phases into which the crystal would decompose, in its place", "elemental As"]}}, "ground_state": {"method": "r²SCAN+rVV10", "program": "our DFT code", "energy_above_hull_meV_per_atom": 59, "magnetic_order": "none"}, "notes_on_the_results": {"notes": ["Charges from +1 to −3 were calculated, in a supercell of 84 atoms whose images lie 10.1 Å apart. There, at one mean-value k-point, away from Γ, VASP relaxed 24 defect structures with PBEsol, and then, with r²SCAN+rVV10, the best at each charge that the defect held. A relaxation stops, often at its first step in the second functional, once it is predicted to gain under 4 meV more in the first or 8 meV in the second, and that gain is counted. One that runs out of steps may have up to 50 meV left. The size correction (after Kumagai and Oba) uses a static permittivity taken as 20 to over 200 by axis. In our DFT code's perturbation theory with r²SCAN a polar vibration is imaginary, at 52i cm⁻¹, perhaps only for want of k-points, and that vibration is taken as real and very soft. That functional gives this crystal a direct gap of only 0.55 eV, so the permittivity is a rough one, from a coarse k-mesh that avoids the points of high symmetry. Of two sites it is on the one that is lowest at a charge of −3, by 0.58 eV in PBEsol. Its other charges were started only there, and on another site its levels may differ.", "Aligned by the mean electrostatic potential, HSE06's valence-band top lies 0.08 eV below r²SCAN+rVV10's, and its conduction-band bottom 0.13 eV above r²SCAN+rVV10's, whose gap is 0.53 eV with the supercell's settings. Unless it is said below, a deep level stays put while those edges move, so its depth changes by that edge's shift.", "The level (0/−1) is shallow: no deeper state of its hole was found by a search that began in PBEsol, and a hydrogen-like model with a calculated band mass of 0.93 free-electron masses binds it by under 0.01 eV. The level (−1/−2) is shallow: no deeper state of its hole was found by a search that began in PBEsol, and a hydrogen-like model with a calculated band mass of 0.93 free-electron masses binds it by under 0.01 eV. The level (−2/−3) is shallow: no deeper state of its hole was found by a search that began in PBEsol, and a hydrogen-like model with a calculated band mass of 0.93 free-electron masses binds it by under 0.01 eV. No positive state was found to be stable in the gap (though the crossing (+1/−3) lies only 0.10 eV inside the valence band).", "At a charge of −3, its 6 nearest Se (at first 2.62 to 2.82 Å away) move about 0.05 Å outwards.", "At a charge of +1 it or the atoms near it can rearrange, but the best such structure that was found misses being stable by 0.42 eV where it comes nearest: one Se atom nearby moves 2.2 Å, into the empty site, and then has 2 Se at 2.36 Å.", "These energies put the crystal 59 meV per atom above its competing phases of other formulas, so it is taken as level with them, which narrows the chemical potentials' range or fixes them.", "With the Fermi level less than 0.68 eV below the conduction-band bottom its energy is below zero, so it would form until it had pushed the Fermi level back. No growth is in equilibrium with so unstable a crystal. Its own atoms' chemical potentials are on average 0.06 eV higher than those that are used, and one element's may be many times that, which would shift the formation energies, but not the levels.", "The remaining notes are on the crystal's structure and ground state.", "At its size, the gap in r²SCAN+rVV10 is typically 20 to 40% too narrow, by our tests, and can be under half the real one."], "on_the_method": {"known_error": "This sort of defect wasn't checked systematically, but donors' levels deeper than 0.1 eV were 0.4 eV from measured ones on average, and anion vacancies' 0.6 eV; formation energies were 0.5 eV off for Schottky and Frenkel pairs, nearly all in halides, and a like calculation of neutral oxygen vacancies was 0.8 eV off."}}, "run_times": {"this_property": ["Our DFT code, r²SCAN single point, 2 runs (12 atoms): 8 s (36 k-points) and 18 s (200 k-points) on 4 vCPUs (Intel Xeon).", "Our DFT code, r²SCAN single point with band energies, 2 runs (12 atoms, 144 k-points): 16 s (bands at 60 k-points) and 30 s (bands at 15 k-points) on 4 vCPUs.", "Our DFT code, HSE06 single point with band energies (12 atoms, 98 k-points, bands at 5 k-points): 3.0 min on 16 vCPUs (Intel Xeon).", "Our DFT code, r²SCAN single point with band energies (12 atoms, 144 k-points, bands at 4 k-points): 7 s on 4 vCPUs (AMD EPYC).", "Our DFT code, r²SCAN DFPT permittivity and Born charges with their ground state (12 atoms, 36 k-points): 2.6 min on 16 vCPUs (Intel Xeon).", "Our DFT code, r²SCAN DFPT Γ-point phonons with their ground state (12 atoms, 36 k-points): 13 min on 16 vCPUs (Intel Xeon).", "pydefect, finite-size charge corrections, 28 runs: 3 to 6 s each on 4 vCPUs (AMD EPYC), summing to 2.0 min.", "Its runs, timed or not, include those on the perfect crystal, and any on an element, but not those behind its hull of competing phases."]}}